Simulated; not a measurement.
{"formula": "SbTe", "space_group": "P-3m1", "property": "vacancy", "of": {"defect": "Sb vacancy", "charge": 0}, "method": {"name": "r²SCAN+rVV10 supercell, relaxed in a fixed cell", "program": "dft", "known_error": "In 25 pure metals the vacancy's energy was 0.3 eV from the measured one on average and up to 1.1 eV off; no alloy or metallic compound was checked, and of magnetic compounds only two oxides, whose O vacancies were 0.3 and 0.9 eV too high."}, "notes": ["An element's sites are numbered in the order in which the structure lists them.", "The values leave out spin–orbit coupling."], "caution": "The crystal's structure or ground state is in some doubt; see the notes after the results.", "values": {"formation_energy_with_its_atom_put_in_its_element_eV": null, "element_as": null, "change_of_net_moment_muB": null}, "structure": {"cell": {"a": 4.296, "c": 24.32}, "sites": [["Sb", "2c", 0, 0, 0.1301], ["Sb", "2d", "1/3", "2/3", 0.2919], ["Sb", "2d", "1/3", "2/3", 0.5315], ["Te", "2c", 0, 0, 0.3619], ["Te", "2d", "1/3", "2/3", 0.0607], ["Te", "2d", "1/3", "2/3", 0.7888]], "relaxed_in": "r²SCAN+rVV10", "starting_structure": "a calculated one from the Materials Project"}, "ground_state": {"method": "r²SCAN+rVV10", "program": "dft", "energy_above_hull_meV_per_atom": 2, "magnetic_order": "none"}, "notes_on_the_results": {"notes": ["Its energy isn't settled. The electrons or holes that it frees crowd the bands of so small a supercell, which can make its energy far too high. In a supercell of 84 atoms that repeats every 11.4 Å, the calculation gave 0.60 eV for the vacancy on Sb2, against rhombohedral Sb (space group R-3m). A lone vacancy's energy in this crystal may be very different, so nothing here counts as a value. A learned potential (PET-OMat) gave DFT its first guess.", "The remaining notes are on the crystal's structure and ground state.", "Learned potentials relaxed some other structures of this formula and put them higher, and DFT didn't calculate them, so one may still be lower.", "The ground state's bands, in r²SCAN+rVV10, touch or overlap only slightly, and that functional can close a real gap."]}, "run_times": {"this_property": ["The learned potential PET-OMat, relaxations of a supercell with a vacancy (83 atoms, 3 defect positions): 50 s on 16 vCPUs (AMD EPYC).", "r²SCAN+rVV10 relaxation in a fixed cell, 5 runs (4 k-points): from 60 s (84 atoms, 7 steps) to 2.7 min (83 atoms, spin-polarised, 5 steps) on 16 vCPUs (AMD EPYC), summing to 7.9 min.", "r²SCAN+rVV10 single point, 11 runs: from 14 s (12 atoms, 168 k-points) to 3.5 min (83 atoms, 24 k-points) on 16 vCPUs (AMD EPYC), summing to 16 min.", "r²SCAN+rVV10 single point (12 atoms, 28 k-points): 7 s on 4 vCPUs (AMD EPYC).", "Together these used 6.6 vCPU-hours.", "Its runs, timed or not, include those on the perfect crystal, but not any shared ones behind its element's energy."]}}